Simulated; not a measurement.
{"formula": "Ca3Ir2In3", "space_group": "Pnma", "property": "relaxed structure and formation energy", "method": {"name": "r²SCAN", "program": "dft", "known_error": "On alloys and other crystals with few anions or none in our tests, it missed measured formation enthalpies by 0.05 eV per atom and volumes by 1.5% on average. Its competing phases and elements may have used any of our builds. Put on one zero, their energies agreed within 0.13 meV per atom in nine of ten, but about one magnetic run in fifty ended in another state."}, "notes": ["A learned potential took the relaxation's first steps, and DFT finished it. No distortion of lower symmetry was looked for, except any that an order of spins or orbitals brings, so the crystal may be unstable against one.", "The values with spin–orbit coupling rest on a further run, with no atom moved. All the others leave it out.", "The hull is built from a list of measured and predicted phases of these elements, in the same method. Most of those were relaxed by a learned potential and then loosely by DFT, which in a few left the potential's cell as it was.", "In our tests the cohesive energies of 22 transition metals missed by 0.4 eV per atom on average, and a compound carries its elements' errors in proportion.", "The states at the Fermi level are averaged over about 0.1 eV.", "A label such as Ca1 counts that element's sites, in the structure's order.", "The formation energy is relative to fcc Ca, fcc Ir and tetragonal In.", "Our list of phases has no other structure of this formula, so none was compared."], "structure": {"cell": {"a": 8.203, "b": 16.149, "c": 5.951}, "sites": [["Ca", "4c", 0.1799, 0.25, 0.1329], ["Ca", "8d", 0.0387, 0.1103, 0.5947], ["Ir", "8d", 0.1237, 0.6084, 0.886], ["In", "4c", 0.3365, 0.25, 0.6121], ["In", "8d", 0.1706, 0.0372, 0.1015]], "relaxed_in": "r²SCAN", "before_relaxation": {"source": "a calculated one from the Alexandria database", "space_group": "Pnma", "cell": {"a": 8.235, "b": 16.313, "c": 5.957}, "sites": [["Ca", "4c", 0.1762, 0.25, 0.1362], ["Ca", "8d", 0.0374, 0.1105, 0.5946], ["Ir", "8d", 0.123, 0.6097, 0.8883], ["In", "4c", 0.3335, 0.25, 0.6204], ["In", "8d", 0.172, 0.0372, 0.1002]]}}, "values": {"formation_energy_eV_per_atom": -0.538, "energy_above_hull_meV_per_atom": 35, "cohesive_energy_eV_per_atom": 4.0, "band_gap_eV": 0.0, "states_at_fermi_level_per_eV_per_atom": 0.5, "unenhanced_sommerfeld_coefficient_mJ_per_K2_per_mol_of_atoms": 1.18, "density_g_per_cm3": 7.15, "volume_Å3_per_atom": 24.63, "magnetic_order": "none", "formation_energy_with_spin_orbit_eV_per_atom": -0.53, "band_gap_with_spin_orbit_eV": 0.0, "states_at_fermi_level_with_spin_orbit_per_eV_per_atom": 0.49, "dimensions_of_bonding": 3, "is_polar": false, "nearest_neighbours_Å": {"Ir–In": 2.65, "Ca–Ir": 3.04, "Ca–In": 3.13}, "neighbours": {"Ca1": "5 In at 3.13 to 3.44 Å, 4 Ir (2 at 3.18 and 2 at 3.38 Å) and 4 Ca (2 at 3.74 and 2 at 3.95 Å)", "Ca2": "3 Ir (1 at 3.04, 1 at 3.16 and 1 at 3.37 Å), 7 In at 3.30 to 3.45 Å and 3 Ca (1 at 3.74, 1 at 3.79 and 1 at 3.95 Å)", "Ir": "4 In at 2.65 to 2.71 Å and 5 Ca at 3.04 to 3.38 Å", "In1": "2 Ir at 2.67 Å (118° apart) and 7 Ca at 3.13 to 3.35 Å", "In2": "3 Ir (1 at 2.65, 1 at 2.68 and 1 at 2.71 Å), 3 In (1 at 3.28 and 2 at 3.46 Å) and 6 Ca at 3.34 to 3.45 Å"}, "lowest_mixture_of_other_formulas": [{"formula": "CaIn2", "space_group": "P6_3/mmc", "share_of_atoms": 0.375, "formation_energy_eV_per_atom": -0.594, "structure_is_from": "the Materials Project"}, {"formula": "CaIr2", "space_group": "P6_3/mmc", "share_of_atoms": 0.375, "formation_energy_eV_per_atom": -0.545, "structure_is_by_analogy": true}, {"formula": "CaIn", "space_group": "I4/mmm", "share_of_atoms": 0.25, "formation_energy_eV_per_atom": -0.586, "structure_is_from": "the Materials Project"}], "energy_above_that_mixture_meV_per_atom": 35}, "notes_on_the_results": {"notes": ["No lower state came from starting with parallel or opposed spins."]}, "run_times": {"relaxation_and_ground_state": ["The learned potential PET-MAD, first guess at the structure, which DFT may not use (32 atoms): 21 s on 4 vCPUs (AMD EPYC).", "r²SCAN single point (32 atoms, 12 k-points, spin-polarised): 2.0 min on 4 vCPUs (Intel Xeon).", "r²SCAN single point, 12 runs: from 21 s (32 atoms, 64 k-points, light settings) to 2.3 min (64 atoms, 32 k-points, spin-polarised, light settings) on 16 vCPUs (Intel Xeon), summing to 13 min.", "r²SCAN relaxation (32 atoms, 60 k-points, 6 steps): 59 s on 16 vCPUs (Intel Xeon).", "r²SCAN single point with band energies (32 atoms, 60 k-points, bands at 84 k-points): 74 s on 16 vCPUs (Intel Xeon).", "r²SCAN single point with density of states (32 atoms, 30 k-points, 240-point k-mesh for the density of states): 60 s on 16 vCPUs (Intel Xeon).", "r²SCAN+SOC single point with density of states (32 atoms, 30 k-points, 240-point k-mesh for the density of states): 3.5 min on 16 vCPUs (Intel Xeon).", "Together these used 5.5 vCPU-hours."]}}